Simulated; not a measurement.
{"formula": "Y6CSe2S3", "space_group": "C2/m", "property": "optical response and colour of a metal", "method": {"name": "r²SCAN", "program": "dft", "known_error": "In our tests on 21 metals, its reflectance near 633 nm missed the measured one by 4 percentage points in the median, but by 19 to 28 in copper, TiN and AuAl₂, and in an earlier test by 38 in VN."}, "notes": ["The spectrum is that of independent particles, without local fields or spin–orbit coupling. The free electrons' damping isn't calculated, but taken as 0.1 eV. The transitions between bands are smeared by 0.1 eV, and their lifetimes, which would smooth peaks and dips, are left out.", "A reflectance is a flat surface's at normal incidence, and the colour is that of its mirror reflection in daylight. They and ε are means over polarisations. The film is free-standing and has that mean ε, and the sunlight is AM1.5G. The sphere is far smaller than the wavelength, and a value for a range is a mean over photon energy. The dip is the lowest clear local minimum from 390 to 750 nm, and its place is only rough.", "The lowest plasmon is taken as the first energy at which ε₁ rises through zero with an ε₂ under 2, or under 5 if that zero is sharp. The strongest peak of energy loss can lie far higher."], "structure": {"cell": {"a": 17.248, "b": 3.871, "c": 7.938, "beta": 102.57}, "sites": [["Y", "4i", 0.1459, 0, 0.0643], ["Y", "4i", 0.1578, 0, 0.5954], ["Y", "4i", 0.4984, 0, 0.2124], ["C", "2a", 0, 0, 0], ["Se", "4i", 0.3305, 0, 0.663], ["S", "2c", 0, 0, 0.5], ["S", "4i", 0.3307, 0, 0.1621]], "relaxed_in": "r²SCAN", "starting_structure": "a calculated one from the Alexandria database"}, "values": {"unscreened_plasma_energy_of_free_electrons_eV": 2.88, "least_unscreened_plasma_energy_over_polarisations_eV": 1.86, "polarisation_of_plasmon_and_onset": "in the direction in which the crystal conducts best", "lowest_plasmon_eV": 2.24, "interband_onset_eV": null, "width_of_clear_window_above_plasmon_eV": 0.0, "reflectance_percent": {"450 nm": 17, "550 nm": 19, "633 nm": 49, "650 nm": 53}, "permittivity_at_633_nm": {"ε1": -2.2, "ε2": 3.3}, "dip_in_reflectance": {"wavelength_nm": 520, "reflectance_percent": 13}, "interband_ε2": {"0.5 eV": 59, "0.75 eV": 25, "1 eV": 18, "1.25 eV": 15, "1.5 eV": 6.8, "2 eV": 3.1, "3 eV": 3.2, "5 eV": 5.0}, "plasmonic_quality_−ε1/ε2_at_633_nm": 0.66, "colour_CIELAB": {"L*": 57, "a*": 29, "b*": 16, "C*": 33}, "sunlight_absorbed_by_an_opaque_piece_percent": 49, "daylight_through_a_10_nm_film_percent": 75, "width_of_hyperbolic_range_eV": 0.13, "absorption_of_a_small_sphere_in_water_um2_per_um3": {"400 to 700 nm": 30, "700 to 1350 nm": 12}, "mean_interband_ε2_from_800_to_2500_nm": 21}, "ground_state": {"method": "r²SCAN", "program": "dft", "energy_above_hull_meV_per_atom": 28, "magnetic_order": "none"}, "notes_on_the_results": {"notes": ["The free electrons' plasma energy is 2.88 eV (3.5 along b, 3.0 along c and 1.9 perpendicular to the bc plane). The plasmon is given for light polarised in the direction in which the crystal conducts best. With the transitions between bands, the lowest plasmon lies at 2.24 eV, where that polarisation's ε₁ rises through zero and ε₂, with the free electrons' part, is 1.4.", "Up to 8 eV, the mean ε₂ of the transitions between bands has a local peak of 8.3 at 6.6 eV. For light polarised in the direction in which the crystal conducts best, the ε₂ of the transitions between bands is already over 1 at 0.3 eV, the lowest energy that is looked at, so no onset is given. It is over 1 at the plasmon, so no clear window, in which it would stay under 1, opens there.", "At 633 nm, by axis, ε is −2.6 + 1.9i along b, −2.6 + 3.2i at 34° from c and −1.3 + 4.9i at 47° from a. Depending on the polarisation, the reflectance runs from 39 to 58%, a contrast of 19 points.", "Between 0.5 and 5 eV, a small sphere of it in water absorbs with its most prominent peak at 1.92 eV, where its cross-section for each volume is 64 μm² per μm³ and ε is −3.0 + 2.0i for the polarisation that absorbs most. The sphere's plasmon needs ε₁ near −3.5 and a small ε₂.", "From 0.67 eV to 0.80 eV the crystal is hyperbolic: ε₁ is negative for one polarisation and positive for another, and in both larger in size than ε₂. The loss matters least at 0.72 eV, where ε is −60 + 31i along b and 19 + 16i perpendicular to the bc plane. Its lower end is set by the positive ε₁, and just beyond it ε is 14 + 14i nearly perpendicular to the bc plane. Its upper end is set by the positive ε₁, and just beyond it ε is 23 + 24i perpendicular to the bc plane."]}, "run_times": {"this_property": ["r²SCAN single point with independent-particle optics (12 atoms, 270 k-points, 165 bands, k·p interpolation between the k-points): 58 s on 16 vCPUs (AMD EPYC)."]}}